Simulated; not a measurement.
{"formula": "MgAs2", "space_group": "I4_122", "property": "electronic permittivity and Born charges", "method": {"name": "HSE06 perturbation theory, with the ions held, on the structure from r²SCAN", "program": "dft", "known_error": "In our tests of HSE06 on 19 crystals without moments, the electronic permittivity was typically 2% from the measured one, and at worst 35% too low."}, "notes": ["Those differ slightly, which adds to the error of any difference between the runs, and can by itself fail a check.", "The indices and the reflectance, at normal incidence, hold well below the gap and above the vibrations, and the polarisability is by Clausius and Mossotti's relation. A single permittivity is a mean over directions, and the single index and the reflectance follow from the mean electronic permittivity. The principal indices are listed lowest first, and the birefringence is their spread.", "Tensors have x along a and y in the plane of a and b, and a Born tensor is that of the atom at its site's listed position, with a row for each direction of the field.", "The structure's stability wasn't tested in HSE06.", "The remaining notes are on the crystal's structure and ground state.", "The gap in r²SCAN is typically 20 to 30% too narrow, by our tests."], "caution": "Some of these results are doubtful; see the notes after them.", "structure": {"cell": {"a": 7.945, "c": 4.602}, "sites": [["Mg", "4a", 0, 0, 0], ["As", "8f", 0.4432, 0.25, 0.125]], "relaxed_in": "r²SCAN", "starting_structure": "a calculated one from the Alexandria database"}, "values": {"electronic_permittivity": 9.17, "refractive_index": 3.03, "principal_refractive_indices": [2.983, 2.983, 3.119], "birefringence": 0.137, "reflectance_below_the_gap": 0.254, "electronic_polarisability_Å3_per_formula_unit": 12.7, "electronic_permittivity_tensor": [[8.9, 0, 0], [0, 8.9, 0], [0, 0, 9.73]], "born_charges_e": [{"site": "Mg", "mean": 2.05, "tensor": [[1.86, 1.22, 0], [1.22, 1.86, 0], [0, 0, 2.44]]}, {"site": "As", "mean": -1.03, "tensor": [[-0.78, 0, 0], [0, -1.08, -0.49], [0, -0.39, -1.22]]}]}, "ground_state": {"method": "r²SCAN", "program": "dft", "energy_above_hull_meV_per_atom": 46, "magnetic_order": "none"}, "notes_on_the_results": {"notes": ["The field's k-mesh was a little too coarse. So HSE06's response is corrected by two thirds of the change that r²SCAN shows from that mesh to a converged one, since HSE06's electronic permittivity changed by about that share in our tests. Uncorrected, the mean electronic permittivity is 9.12.", "Where the gap without exact exchange is narrow or closed, as it is here, HSE06's electronic permittivity can be far off.", "The remaining notes are on the crystal's structure and ground state.", "Only estimates put some other structures of this formula higher, so one may still be lower. They rest on stored DFT results in the DFT code's r²SCAN+rVV10, shifted by a fit to the scale of the DFT code's r²SCAN. Only the shift depends on structures that a learned potential relaxed."]}, "run_times": {"this_property": ["HSE06 single point (6 atoms, 48 k-points): 13 s on 16 vCPUs (AMD EPYC).", "HSE06 DFPT permittivity and Born charges with their ground state (6 atoms, 48 k-points): 6.8 min on 16 vCPUs (AMD EPYC).", "HSE06 DFPT permittivity and Born charges with their ground state (6 atoms, 360 k-points): 32 min on 32 vCPUs (AMD EPYC).", "r²SCAN DFPT permittivity and Born charges with their ground state (6 atoms, 48 k-points): 77 s on 4 vCPUs (Intel Xeon).", "r²SCAN DFPT permittivity and Born charges with their ground state (6 atoms, 360 k-points): 1.8 min on 16 vCPUs (AMD EPYC).", "r²SCAN DFPT permittivity and Born charges with their ground state (6 atoms, 160 k-points, 640-point k-mesh for the density and further k-points of its own for the field's response): 70 s on 4 vCPUs (AMD EPYC).", "Together these used 20 vCPU-hours."]}}